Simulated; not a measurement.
{"formula": "PbCd2ZnF8", "space_group": "P2/m", "property": "Bader charges", "method": {"name": "r²SCAN, with Bader's analysis of the density", "program": "our DFT code", "known_error": "In our tests on over 100 crystals, our DFT code's and VASP's mean charges of an element differed by 0.01 e in the median, and by about 0.3 e at most, in perchlorates, where our DFT code's match a calculation with all the electrons."}, "notes": ["A Bader charge is not an oxidation state: in a salt it's usually smaller, and in an alloy it also counts how the atoms share the space.", "Our own script averages the atoms' charges, and gives any maximum of the density on a bond between two like atoms of a non-metal or metalloid to those atoms.", "The values leave out spin–orbit coupling.", "The remaining notes are on the crystal's structure and ground state.", "Without spin–orbit coupling, the gap in r²SCAN of a halide of Tl or Pb is typically about 10% too narrow.", "With spin–orbit coupling a gap in r²SCAN is usually too narrow, so it needn't be nearer the real one than the gap without."], "structure": {"cell": {"a": 5.031, "b": 7.047, "c": 5.112, "beta": 90.72}, "sites": [["Pb", "1a", 0, 0, 0], ["Cd", "2l", 0.5, 0.2659, 0.5], ["Zn", "1b", 0, 0.5, 0], ["F", "2m", 0.3717, 0, 0.7146], ["F", "2n", 0.3089, 0.5, 0.733], ["F", "4o", 0.167, 0.2876, 0.2148]], "relaxed_in": "r²SCAN", "starting_structure": "a calculated one from the Alexandria database"}, "values": {"mean_charges_e": {"Pb": 1.63, "Cd": 1.51, "Zn": 1.53, "F": -0.77}, "mean_basin_volumes_Å3": {"Pb": 21.8, "Cd": 14.8, "Zn": 8.8, "F": 15.1}}, "ground_state": {"method": "r²SCAN", "program": "our DFT code", "energy_above_hull_meV_per_atom": 64, "magnetic_order": "none"}, "run_times": {"this_property": ["Our DFT code, r²SCAN single point with Bader charges (12 atoms, 216 k-points): 37 s on 4 vCPUs (Intel Xeon)."]}}